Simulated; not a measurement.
{"molecule": "WCp(CO)2(NO)", "what": "The cross section and rate for the ionisation of dicarbonyl(cyclopentadienyl)(nitrosyl)tungsten by electrons, with its polarisability, in the gas", "formula": "C7H5NO3W", "ligands": {"Cp": "cyclopentadienyl", "CO": "carbonyl", "NO": "nitrosyl"}, "about": "Each species is calculated as one molecule in vacuum, in its lowest form found. Molecules are chosen to fill series, and some have never been made.", "series": ["The ions of MCp(CO)2(NO), in the gas", "The ions of WCp(CO)ₙ(NO), in the gas"], "method": {"structure": "The lowest form found of the neutral, a singlet, from starts that the learned potential OrbMol-v2 proposed. It was relaxed in ωB97X-D3(BJ), in PySCF.", "cross_section": "The binary-encounter-Bethe (BEB) model of Kim and Rudd (Phys. Rev. A 50, 3954), a formula with no fitted constant, on the binding and kinetic energies of Hartree–Fock orbitals from PySCF 2.15.1. Those are in def2-TZVP. The level with the largest share (95%) of the orbital that ωB97X-D3(BJ)'s ion lacks is moved to ωB97M-V's vertical ionisation energy, as is any that lies above that, and the others keep Hartree–Fock's energies, which are often too deep. The rates depend strongly on those levels, so they're rougher than the peak. It's the total over all the ions that a collision gives, but leaves out excitation followed by autoionisation. Orbitals of like energies are listed together. Atoms beyond Ne have that basis uncontracted, and SBKJC core potentials, after Huo and Kim (Chem. Phys. Lett. 319, 576). Ionisation from those cores is left out.", "on_G₀W₀'s_levels": "The same sum, on ωB97X-D3(BJ)'s orbitals in that basis, with their binding energies from PySCF's G₀W₀ (density-fitted, by analytic continuation), and with no level moved. Each estimates a band of the photoelectron spectrum, without spin–orbit coupling, though beyond about 20 eV a real band often breaks up into satellites. Levels that DFT puts deeper than 40 eV only keep DFT's energies, and are marked so. A level's make-up is Löwdin's, in the free atoms' orbitals.", "dipole_and_polarisability": "ωB97M-V without its VV10 term, in PySCF, with all electrons in x2c-TZVPPall and diffuse functions. The polarisability is the electronic part alone, from the dipole in small static fields."}, "checks_against_measurements": ["On 1 measured peak cross section of a transition metal's compound, BEB on Hartree–Fock's levels is off by 0.30 Å² (2.0%), but that is too few to judge. BEB on G₀W₀'s levels is off by 9.7%.", "The rates, and the cross sections away from the peak, aren't checked.", "On 23 measured first photoelectron bands of transition metals' compounds (mostly closed shells), G₀W₀ is off by a mean of 0.25 eV (2.6%) and at most 0.7 eV, which passes the limit of 5% that was set beforehand. Their deeper levels aren't checked.", "On 16 measured polarisabilities (of hydrides, halides, three metallocenes and OsO4), ωB97M-V is off by a mean of 0.31 Å³ (3.6%), which passes the limit of 6% that was set beforehand, as do its trends. It had no case like this one, so this counts as unchecked."], "doubts": ["Some of these results are doubtful; see the notes after them."], "vertical_ionisation_energy_eV": {"ωB97M-V": 7.68, "PBE0-D3(BJ)": 7.79, "r²SCAN-D4": 7.81, "B2GP-PLYP-D3(BJ)": 8.29}, "Hartree–Fock_orbitals_[binding_eV,kinetic_eV,electrons]": [[8.4, 39.5, 2, "moved to the ionisation energy"], [8.6, 47.3, 4], [10.7, 31.9, 4], [15.3, 31.2, 2], [15.4, 36.8, 4], [16.1, 35.3, 4], [16.8, 53.5, 6], [17.4, 49.7, 6], [18.1, 50.1, 4], [19.0, 62.9, 2], [20.4, 26.3, 2], [21.2, 37.6, 4], [21.7, 64.9, 4], [25.4, 70.9, 2], [27.4, 41.4, 4], [33.1, 38.3, 2], [40.6, 77.1, 4], [41.5, 74.6, 2], [53.7, 48.9, 6], [93.6, 36.4, 2], [307.7, 436.0, 14], [428.0, 602.3, 2], [561.3, 794.5, 6]], "BEB_cross_section_Å²": {"8 eV": 0.0673, "10 eV": 0.908, "12 eV": 2.19, "15 eV": 4.08, "20 eV": 7.87, "30 eV": 14.8, "50 eV": 21.0, "70 eV": 22.8, "100 eV": 22.7, "200 eV": 18.7, "500 eV": 11.3, "1000 eV": 6.94}, "its_peak": {"eV": 82, "Å²": 23.0}, "BEB_rate_coefficient_for_Maxwellian_electrons_m³_per_s": {"kT = 2 eV": {"value": 1.1e-15, "with_the_methods'_highest_and_lowest_ionisation_energies": [9.3e-16, 1.1e-15]}, "kT = 3 eV": {"value": 6.4e-15, "with_the_methods'_highest_and_lowest_ionisation_energies": [5.8e-15, 6.4e-15]}, "kT = 5 eV": {"value": 3.3e-14, "with_the_methods'_highest_and_lowest_ionisation_energies": [3.1e-14, 3.3e-14]}, "kT = 10 eV": {"value": 1.6e-13, "with_the_methods'_highest_and_lowest_ionisation_energies": [1.5e-13, 1.6e-13]}}, "on_G₀W₀'s_levels": {"G₀W₀_levels_[binding_eV,kinetic_eV,electrons,make-up]": [[7.7, 42.3, 2, "55% W 5d, 21% C 2p"], [8.1, 51.0, 2, "37% O 2p, 35% W 5d"], [8.3, 50.6, 2, "46% W 5d, 37% O 2p"], [10.2, 33.6, 4, "78% C 2p"], [13.8, 36.7, 4, "75% C 2p"], [14.0, 37.3, 2, "77% C 2p"], [14.4, 39.6, 2, "60% C 2p, 20% H 1s"], [14.5, 35.7, 2, "70% C 2p, 24% H 1s"], [14.9, 53.5, 6, "59% O 2p, 25% C 2p"], [15.2, 50.5, 6, "50% O 2p, 24% C 2p"], [15.4, 50.2, 4, "40% O 2p, 20% N 2p"], [16.2, 63.7, 2, "44% O 2p"], [18.3, 26.9, 2, "54% C 2p, 29% H 1s"], [18.3, 67.2, 2, "47% O 2p, 21% C 2s"], [18.5, 55.5, 2, "28% O 2p, 26% C 2s"], [18.8, 38.0, 2, "46% C 2p, 25% C 2s"], [18.8, 43.1, 2, "38% C 2p, 26% C 2s"], [21.1, 71.8, 2, "35% N 2s, 21% O 2s"], [23.4, 42.2, 4, "55% C 2s, 29% C 2p"], [27.8, 38.8, 2, "61% C 2s, 25% C 2p"], [34.0, 78.3, 4, "57% O 2s"], [34.7, 75.9, 2, "46% O 2s, 26% N 2s"], [48.3, 49.1, 6, "96% W 5p", "DFT's"], [83.9, 37.0, 2, "94% W 5s", "DFT's"], [281.4, 435.4, 14, "99% C 1s", "DFT's"], [395.9, 601.4, 2, "100% N 1s", "DFT's"], [524.7, 793.7, 6, "100% O 1s", "DFT's"]], "BEB_cross_section_Å²": {"8 eV": 0.0697, "10 eV": 1.08, "12 eV": 2.54, "15 eV": 4.73, "20 eV": 10.0, "30 eV": 18.1, "50 eV": 25.0, "70 eV": 26.7, "100 eV": 26.4, "200 eV": 21.4, "500 eV": 12.9, "1000 eV": 7.87}, "its_peak": {"eV": 78, "Å²": 26.8}, "BEB_rate_coefficient_for_Maxwellian_electrons_m³_per_s": {"kT = 2 eV": 1.3e-15, "kT = 3 eV": 7.8e-15, "kT = 5 eV": 4.1e-14, "kT = 10 eV": 1.9e-13}, "agreement": "Its first level, at 7.65 eV, is 1% below ωB97M-V's vertical ionisation energy without its spin–orbit shift. Its peak is 17% above that on Hartree–Fock's levels, and its rate at kT = 3 eV is 21% above theirs."}, "in_ωB97M-V": {"dipole_moment_D": 4.51, "mean_polarisability_Å³": 20.7}, "atoms_in_ωB97X-D3(BJ)_Å": "W 0.000 0.000 0.000; C -0.434 2.090 1.029; C 0.519 1.400 1.839; C -0.104 0.226 2.345; C -1.447 0.185 1.856; C -1.642 1.340 1.036; H -0.265 3.027 0.499; H 1.542 1.718 2.035; H 0.357 -0.504 3.010; H -2.195 -0.569 2.094; H -2.565 1.613 0.525; C -1.264 -0.550 -1.442; O -2.019 -0.828 -2.262; C 0.595 -1.899 0.145; O 0.951 -2.984 0.271; N 1.292 0.354 -1.213; O 2.141 0.637 -1.966", "notes_on_the_results": {"doubts": ["In the reference determinant of B2GP-PLYP-D3(BJ), WCp(CO)2(NO)⁺ at the neutral's structure is a mixture of spins (⟨S²⟩ is 1.13, against 0.75 for a pure doublet), which makes B2GP-PLYP-D3(BJ) less sure."]}, "run_times": ["ωB97X-D3(BJ) relaxations of a neutral species, with its vibrations, and its single points in four functionals and with spin–orbit coupling, and its ions at that structure, its Hartree–Fock orbitals and its dipole in small fields, in PySCF (17 atoms): 2,070 s on 16 vCPUs (AMD EPYC).", "ωB97X-D3(BJ) single points of a neutral and its cation, with the neutral's Hartree–Fock orbitals and G0W0 levels, in PySCF (17 atoms): 279 s on 16 vCPUs (AMD EPYC)."]}